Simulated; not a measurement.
{"formula": "CsTl2SbCl6", "space_group": "R3", "property": "refractive index and optical absorption", "method": {"name": "r²SCAN+rVV10 by independent particles, moved to HSE06's gap, without excitons, local fields, phonons or spin–orbit coupling", "program": "dft", "known_error": "In our tests on 54 crystals with direct gaps over 1.2 eV, it missed the refractive index measured below the gap by 3% on average, while Abbe numbers were about a quarter too high, and absorption near the edge was often only half the measured."}, "notes": ["If p, d or f levels of Tl and Sb form a band edge, spin–orbit coupling mixes them, which can brighten a weak or forbidden transition, though not one that parity forbids, and can shrink the spread between polarisations.", "The onsets share the error of HSE06's gap. In our tests on 150 semiconductors to which it gave 1 to 4 eV, HSE06 missed the measured gap by 0.3 eV on average, and was up to about 1 eV too narrow in ionic ones.", "In our tests on five halides of Tl or Pb, HSE06's gap with the coupling was 0.4 to 1.0 eV narrower than the measured one.", "Coordinates of k are in the reciprocal axes of the conventional cell.", "The remaining notes are on the crystal's structure and ground state.", "Without spin–orbit coupling, the gap in r²SCAN+rVV10 of a halide of Tl or Pb is typically about 10% too narrow.", "With spin–orbit coupling a gap in r²SCAN+rVV10 is usually too narrow, so it needn't be nearer the real one than the gap without."], "caution": "Some of these results are doubtful; see the notes after them.", "values": {"refractive_index_at_long_wavelengths": 1.93, "electronic_permittivity": 3.73, "refractive_index_at_589_nm": 2.0, "refractive_index_at_589_nm_by_polarisation": {"across c": 2.02, "along c": 1.96}, "birefringence_at_long_wavelengths": 0.054, "birefringence_at_589_nm": 0.063, "abbe_number": 19, "onset_of_direct_absorption_at_1_per_μm_eV": 3.96, "onset_above_band_gap_eV": 0.11, "onset_of_direct_absorption_at_10_per_μm_eV": 4.41, "direct_absorption_at_589_nm_per_μm": 0, "efficiency_of_an_ideal_solar_cell_0.5_μm_thick_by_direct_absorption_percent": 0.1}, "structure": {"cell": {"a": 8.157, "c": 17.595}, "sites": [["Cs", "3a", 0, 0, 0], ["Tl", "3a", 0, 0, 0.2373], ["Tl", "3a", 0, 0, 0.765], ["Sb", "3a", 0, 0, 0.5315], ["Cl", "9b", 0.0491, 0.3384, 0.1287], ["Cl", "9b", 0.0956, 0.6769, 0.2904]], "relaxed_in": "r²SCAN+rVV10", "starting_structure": "a calculated one from the Alexandria database"}, "ground_state": {"method": "r²SCAN+rVV10", "program": "dft", "energy_above_hull_meV_per_atom": 81, "magnetic_order": "none"}, "notes_on_the_results": {"notes": ["Every transition is moved up by 0.58 eV, which makes the least direct gap 3.90 eV, as in HSE06. The band gap in HSE06 is 3.85 eV, and without phonons nothing is absorbed between the two.", "The transition across r²SCAN+rVV10's least direct gap, at the zone-boundary point k = (0, 0, 1.5), is weak: its Kane energy 2|p|²/m is 0.30 eV, as a mean over polarisations (0.00 across c and 0.91 along c). The first transition at that point whose mean Kane energy is 1 eV or more lies 0.83 eV higher.", "Some polarisation reaches 1 per μm at 3.90 eV, and at 4.18 eV all of them do, a spread of 0.27 eV. By axis, it is first reached at 4.18 eV across c and 3.90 eV along c.", "Up to 11 eV, the mean ε₂, smoothed by 0.1 eV, has peaks of 4.6 at 4.7 eV and 7.8 at 6.6 eV.", "Spin–orbit coupling, which is left out, narrows the least direct gap by 0.15 eV, and may move the onsets by as much.", "The remaining notes are on the crystal's structure and ground state.", "The crystal's relaxation moved far from the starting structure."]}, "run_times": {"this_property": ["HSE06 single point with band energies (10 atoms, 3×3×3 k-mesh, bands at 3 k-points): 27 s on 16 vCPUs (Intel Xeon).", "r²SCAN+rVV10 single point with independent-particle optics (10 atoms, 4×4×4 k-mesh, 105 bands, k·p interpolation between the k-points): 63 s on 4 vCPUs (Intel Xeon).", "r²SCAN+rVV10 single point with independent-particle optics (10 atoms, 4×4×4 k-mesh, 1 k-point for the optics, 24 empty bands): 48 s on 4 vCPUs (Intel Xeon).", "Together these used 15 vCPU-minutes."]}}